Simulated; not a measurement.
{"formula": "Mn2RuSi", "space_group": "F-43m", "property": "magnetic ground state among collinear orders", "method": {"name": "r²SCAN", "program": "dft", "known_error": "On metals of V to Ni other than oxides and halides in our tests, it told rightly whether a magnet has a net moment or is an antiferromagnet in 82 of 96, made strong magnets' net moments 14% too large on average, and gave moments to 13 of 22 that have no magnetic order."}, "notes": ["The moments are spins alone, and a site's is that within a sphere whose radius is about 0.4 of its atom's shortest bond.", "A label such as Mn1 counts that element's sites, in the structure's order.", "r²SCAN can give a metal moments that are too large, or that the real one lacks, and can choose the wrong order.", "r²SCAN's large moments on Mn made several metals' volumes over 5% too large in our tests."], "caution": "Some of these results are doubtful; see the notes after them.", "structure": {"cell": {"a": 5.88}, "sites": [["Mn", "4a", 0, 0, 0], ["Mn", "4c", 0.25, 0.25, 0.25], ["Ru", "4b", 0.5, 0.5, 0.5], ["Si", "4d", 0.75, 0.75, 0.75]], "relaxed_in": "r²SCAN", "starting_structure": "a calculated one from the Materials Project"}, "values": {"magnetic_order": "antiferromagnetic", "kind_of_order_is_decided_in_this_method": true, "net_moment_μB_per_formula_unit": 0.0, "site_moments_μB": {"Mn1": [2.94, -2.94], "Mn2": [3.38, -3.38], "Ru": [0.22, -0.22]}, "list_of_orders": [{"order": "the ground state's order (spins opposed in 3/4 of the Mn1–Mn2 pairs at 2.58 Å, half of the Mn1–Mn1 pairs at 4.22 Å and 1/4 of the Mn1–Mn2 pairs at 4.94 Å)", "energy_meV_per_magnetic_atom": -138}, {"order": "spins opposed in 3/4 of the Mn1–Mn2 pairs at 2.58 Å, half of the Mn1–Mn1 pairs at 4.22 Å and 5/12 of the Mn1–Mn2 pairs at 4.94 Å", "energy_meV_per_magnetic_atom": -111}, {"order": "spins opposed in all of the Mn1–Mn2 pairs at 2.58 Å, none of the Mn1–Mn1 pairs at 4.22 Å and all of the Mn1–Mn2 pairs at 4.94 Å", "energy_meV_per_magnetic_atom": -109}, {"order": "parallel spins", "energy_meV_per_magnetic_atom": 0}]}, "ground_state": {"method": "r²SCAN", "program": "dft", "energy_above_hull_meV_per_atom": 58}, "notes_on_the_results": {"notes": ["By their coarse meshes of k-points, the list's energies can be several meV off.", "Spins are opposed in 3/4 of the Mn1–Mn2 pairs at 2.55 Å.", "This is the lowest state found from ten collinear starts. The list's distances and energies, per Mn, are from rougher runs with fewer k-points, on the structure relaxed from parallel spins. With the two compared states relaxed and with the full k-points, this state lies 168 meV per Mn below parallel spins. The list leaves out further states, from −96 up.", "In its magnetic order, a distortion strains the crystal by up to 0.6% and shifts atoms by up to 0.04 Å, which is averaged out in the structure that is given."]}}